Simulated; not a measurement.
{"formula": "LiGe2N3", "space_group": "Cmc2_1", "property": "dielectric response", "method": {"name": "r²SCAN perturbation theory, at 0 K", "program": "dft", "known_error": "In our tests against measurements, in r²SCAN, electronic permittivities of main-group and closed-shell compounds were typically 4% too high (65 crystals), and static ones under 20 were 4% off (85, mostly measured at room temperature)."}, "notes": ["The indices and the reflectance, at normal incidence, hold well below the gap and above the vibrations, and the polarisability is by Clausius and Mossotti's relation. A single permittivity is a mean over directions, and the single index and the reflectance follow from the mean electronic permittivity. The principal indices are listed lowest first, and the birefringence is their spread.", "Tensors have x along a and y in the plane of a and b, and a Born tensor is that of the atom at its site's listed position, with a row for each direction of the field. An element's sites are numbered in the structure's order.", "The listed frequencies are harmonic, at Γ and transverse, with each degenerate set given once. Stability away from Γ wasn't calculated.", "The static permittivity is for a cell that keeps its shape, so it leaves out any part from a piezoelectric strain.", "The remaining notes are on the crystal's structure and ground state.", "The gap in r²SCAN is typically 20 to 30% too narrow, by our tests."], "caution": "Some of these results are doubtful; see the notes after them.", "structure": {"cell": {"a": 9.542, "b": 5.514, "c": 5.046}, "sites": [["Li", "4a", 0, 0.158, 0], ["Ge", "8b", 0.1635, 0.3332, 0.4952], ["N", "4a", 0, 0.2016, 0.5971], ["N", "8b", 0.1874, 0.3518, 0.1269]], "relaxed_in": "r²SCAN", "starting_structure": "a calculated one from the Materials Project"}, "values": {"static_permittivity": 9.11, "electronic_permittivity": 4.81, "ionic_permittivity": 4.3, "refractive_index": 2.19, "principal_refractive_indices": [2.156, 2.207, 2.218], "birefringence": 0.062, "reflectance_below_the_gap": 0.14, "electronic_polarisability_Å3_per_formula_unit": 8.87, "static_permittivity_tensor": [[9.08, 0, 0], [0, 8.53, 0], [0, 0, 9.72]], "electronic_permittivity_tensor": [[4.92, 0, 0], [0, 4.65, 0], [0, 0, 4.87]], "born_charges_e": [{"site": "Li", "mean": 1.01, "tensor": [[0.95, 0, 0], [0, 1.04, -0.05], [0, 0.05, 1.03]]}, {"site": "Ge", "mean": 3.24, "tensor": [[3.39, 0.45, -0.28], [-0.42, 3.05, -0.09], [0.27, 0.06, 3.29]]}, {"site": "N1", "mean": -2.36, "tensor": [[-3.26, 0, 0], [0, -1.91, 0.05], [0, -0.02, -1.9]]}, {"site": "N2", "mean": -2.57, "tensor": [[-2.23, 0.43, 0.4], [0.56, -2.62, 0.1], [0.27, 0.2, -2.86]]}], "infrared_active_frequencies_cm-1": [166, 242, 276, 305, 306, 327, 329, 335, 374, 389, 399, 422, 444, 445, 458, 467, 603, 605, 665, 701, 710, 746, 781, 782, 880], "permittivity_that_each_adds": [0.01, 0.0, 0.09, 0.05, 0.07, 0.08, 0.03, 0.0, 0.0, 0.13, 0.64, 0.14, 0.59, 0.2, 0.1, 0.06, 0.33, 0.15, 0.6, 0.34, 0.42, 0.03, 0.0, 0.08, 0.16], "other_optical_frequencies_cm-1": [169, 243, 277, 380, 433, 723, 764, 878], "highest_polar_longitudinal_frequency_cm-1": 957}, "ground_state": {"method": "r²SCAN", "program": "dft", "energy_above_hull_meV_per_atom": 0, "magnetic_order": "none"}, "notes_on_the_results": {"notes": ["The k-mesh may be coarse for the vibrations. It wasn't refined further, since a small error in their forces would change the static permittivity by under 4%.", "Of the 4.30 that the ions add to the mean permittivity, 0.64 comes from the vibration at 399 cm⁻¹ (kinetic energy 50% Li and 44% N), 0.60 from that at 665 cm⁻¹ (88% N and 12% Ge) and 0.59 from that at 444 cm⁻¹ (85% N and 15% Ge). The lowest vibration that adds 0.1 or more is at 389 cm⁻¹ (94% Li), and adds 0.13. The polar vibrations' mean frequency, weighted by what each adds and taken over inverse squares, is 482 cm⁻¹.", "The lowest optical vibration's kinetic energy is 79% Ge and 18% N, and the highest one's 94% N."]}, "run_times": {"this_property": ["r²SCAN DFPT Γ-point phonons, permittivity and Born charges with their ground state (12 atoms, 72 k-points, further k-points of its own for the field's response): 22 s on 16 vCPUs (AMD EPYC)."]}}